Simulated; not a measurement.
{"formula": "Ba3Au2Sb2", "space_group": "C2/m", "property": "plasma frequency and Fermi velocity", "method": {"name": "r²SCAN+rVV10", "program": "The DFT code and BoltzTraP2 26.3.1", "known_error": "In our tests on 28 metals, its plasma frequencies missed the measured ones by 13% in the median and were mostly too high, most of all in the magnets Fe and FeSn, at 1.7 and 2.6 times the measured."}, "notes": ["BoltzTraP2 interpolated the bands from 614 irreducible k-points. The sums over the Fermi surface are at 300 K, without spin–orbit coupling. The plasma frequency is Drude's, unscreened. All electrons are taken to have one mean free path λ, which isn't calculated. Correlations that make electrons heavier are left out."], "values": {"plasma_frequency_eV": 2.54, "rms_fermi_velocity_1e5_m_per_s": 4.05, "resistivity_times_mean_free_path_1e-16_ohm_m2": 36.6, "lowest_plasma_frequency_eV": 1.19, "highest_plasma_frequency_eV": 3.03, "resistivity_times_mean_free_path_along_best_axis_1e-16_ohm_m2": 26.4, "resistivity_times_mean_free_path_along_worst_axis_1e-16_ohm_m2": 109}, "structure": {"cell": {"a": 12.142, "b": 4.943, "c": 8.414, "beta": 110.01}, "sites": [["Ba", "2a", 0, 0, 0], ["Ba", "4i", 0.1729, 0, 0.6522], ["Au", "4i", 0.3057, 0, 0.0617], ["Sb", "4i", 0.4652, 0, 0.664]], "relaxed_in": "r²SCAN+rVV10", "starting_structure": "a calculated one from the Alexandria database"}, "ground_state": {"method": "r²SCAN+rVV10", "program": "dft", "energy_above_hull_meV_per_atom": 106, "magnetic_order": "none"}, "notes_on_the_results": {"notes": ["The plasma frequency is 3.03 eV along b, 2.97 at 8° from c and 1.19 at 8° from the normal to the bc plane, with a root mean square of 2.54. On their own k-mesh, these sums have 0.51 states per eV and atom at the Fermi level.", "The resistivity times λ is 26.4 × 10⁻¹⁶ Ω m² along b, 28.5 at 11° from c and 109 at 11° from the normal to the bc plane, with a harmonic mean of 36.6."]}, "run_times": {"this_property": ["r²SCAN+rVV10 single point with band energies, 5 runs (7 atoms, 192 k-points): from 15 s (bands at 86 k-points) to 32 s (bands at 320 k-points) on 16 vCPUs, summing to 1.9 min.", "BoltzTraP2, band interpolation and Boltzmann transport, 3 runs (7 atoms, 2 bands): from 3 s (86 irreducible k-points) to 3 s (614 irreducible k-points) on 4 vCPUs (AMD EPYC), summing to 9 s.", "Together these used 31 vCPU-minutes."]}}